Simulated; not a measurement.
{"property": "core-level binding energies and their shifts (XPS)", "surface": "α-quartz SiO₂(0001) with 9.7 geminal silanols per nm²", "species": "What this step leaves on the surface.", "step": "First ligand exchange, on α-quartz SiO₂(0001) with 9.7 geminal silanols per nm²: InMe₃ binds at O–H and loses Me as CH₄", "equation": "O–H* + InMe₃ → O–InMe₂* + CH₄", "notation": "A star marks what is bound to the surface. Me is methyl.", "molecules": ["InMe₃, trimethylindium (TMIn)", "CH₄, methane"], "structure_from": "r²SCAN+rVV10 in our DFT code relaxed it, after a search with a learned potential. In that functional the step's energy is -2.08 eV, where a negative one is downhill. That doesn't show that the step occurs, and the product may have lower forms.", "series": ["Core levels after a step on several surfaces: InMe₃ binds at X–H and loses Me as CH₄, changing the surface", "Core levels after a step on α-quartz SiO₂(0001) with 9.7 geminal silanols per nm²: MMe₃ binds at O–H and loses Me as CH₄, changing the central atom M"], "slab": "The slab was cut from the bulk crystal, with five planes of Si. Its lowest layers are held at the bulk's places, and their cut bonds are capped with OH. Its top was annealed with the learned potential PET-MAD-S 1.6, and r²SCAN+rVV10 then chose among several forms. Here its cell has 35 Si, 84 O, 33 H, In and 2 C in all, on 1.44 nm², which makes 0.70 of the added species per nm².", "definition": "A binding energy is the energy that takes one electron out of that atom's core shell, with the other electrons relaxed and the nuclei held, as in the main line of an X-ray photoelectron spectrum (XPS). It counts from the clean face's vacuum level, with the substrate's own lines held where they are on the clean face, as spectra are aligned in practice. A measured spectrum counts from the sample's Fermi level, and so lies several eV lower, so it's the distances between the lines here, the substrate's included, that compare with one. A shift is this line less the other, so that a positive one is a higher binding energy. Its initial-state part is the change in the depth of the shell's Kohn–Sham level without a hole, and its final-state part is the rest, which is negative where the hole is better screened. Satellites, multiplets and vibrations are left out.", "method": "Plane-wave PAW DFT in VASP 6.6.1, in r²SCAN, HSE06 and PBEsol, all on that one structure, with a cutoff of 450 eV, real-space projectors, Gaussian smearing of 0.05 eV, the Γ point, and the Coulomb kernel cut off across the vacuum. The PAW files are Si_GW, O, H, In_d and C. Each energy is the difference of two self-consistent total energies, with and without the hole (ΔSCF). The hole is spherical and has no spin, and the rest of the core is frozen. The runs have no spin. The electron leaves the slab. Our own classical correction turns the thin slab, with a hole in every cell, into a thick solid with one hole. It treats the hole as a charge in a layered dielectric (after Komsa and Pasquarello, Phys. Rev. Lett. 110, 095505, 2013), whose permittivity is the slab's own answer to a field in r²SCAN. With a hole the bands' fillings are held, with few or no empty bands, so VASP's warnings of too few bands and of their order are expected. The energy is minimised until a step gains under 3 meV, or for at most 16 steps (twice, if those still gain over 30), in PBEsol from the ground state's orbitals, and then in each other functional from the last one's. That aims at the state which grows out of the ground state, though where the hole pulls an empty level down, electrons can drift into it. Charges are Bader's, from critic2, and count the hole's own. They're only a rough guide to a shift, since a hole makes its atom's basin swell, and the border between two atoms of one element moves easily. So a species' gain of Bader electrons overstates what the hole draws from the slab, most of all where its atom is bonded to the surface. A bond here is a distance within about 0.4 Å of the sum of two covalent radii.", "scale": "The calculation gives only differences, so each functional is made to match one measured line of each element, which no shift depends on: In 3d5/2 at 443.9 eV from the Fermi level in indium (as given by the X-Ray Data Booklet), with HSE06 made to match r²SCAN on InMe3 gas instead; C 1s at 290.84 eV in CH4 gas (as given by Wang and Chong, 2025); O 1s at 539.9 eV in H2O gas (as given by Ozaki et al., 2016); Si 2p3/2 at 107.1 eV in SiH4 gas (our estimate from the 107.3 eV that Ozaki et al., 2016 give for Si 2p, which we take for the doublet's centre). ", "known_errors": "Our lab check was on OH, water and small molecules on oxides, half of them on TiO₂. r²SCAN missed 14 measured shifts between two lines of one element in one sample by 0.30 eV on average, or 11% of their mean size (HSE06 by 0.31 eV and PBEsol by 0.29 eV), and by 1.1 at most, and had the right sign in 14 of the 14 of 0.2 eV or more. It missed 4 distances between lines of unlike elements by 0.34 eV on average, or 0.16% (HSE06 by 0.26 eV and PBEsol by 0.53 eV), and by 0.5 at most. That met our own marks. It had no case like this one, with such a species on this sort of substrate, so these values' errors may be larger. The scale of In is set in a metallic crystal, and carries over to other materials less well. On such scales r²SCAN's binding energies of gases were off from measurements by -0.1 to +0.1 eV for Sn, -1.2 to -0.3 eV for Ti, -1.1 to -0.3 eV for Cr, +0.3 to +0.4 eV for Fe and +0.2 to +0.9 eV for Co (at most 0.3%), and no other element was tested. A distance between such a line and another element's has that error too, and shifts between like compounds should be surer. On the molecules by which we chose the PAW files, r²SCAN's shifts differed on average from those of all-electron PySCF, whose whole core relaxes, by 0.04 eV for In (2%; 3 molecules; 0.08 eV in the final-state part alone), 0.05 eV for C (1%; 10 molecules; 0.03 eV in the final-state part alone), 0.03 eV for O (2%; 8 molecules; 0.05 eV in the final-state part alone) and 0.18 eV for Si (7%; 6 molecules; 0.11 eV in the final-state part alone). In tests on a few insulators and semiconductors, a line moved by 0.03 eV on average and 0.16 at most with the holes twice as far apart, at the same coverage (21 holes, in PBEsol); by 0.03 eV on average and 0.10 at most with a thicker slab (9 holes, in PBEsol); by 0.01 eV on average and 0.08 at most with a finer k-mesh (15 holes, in PBEsol); by 0.03 eV on average and 0.13 at most with a cutoff of 600 eV and exact projectors (9 holes, in r²SCAN). Between our thin slabs of one compound, the distance of the substrate's own lines from each other varies by up to about 0.4 eV (0.7 in SrTiO₃). No shift of a surface species from a free molecule was checked against measurements, and such a one also has the error of the face's vacuum level. The lines are for this coverage, and include the field of the species in the other cells. In three PBEsol tests outside metals, a quarter of the coverage moved a line by 0.14 to 0.37 eV, or 14 to 27% of the species' change to the vacuum level. A line also depends on its structure: bonds 0.02 Å shorter moved one molecule's Hf 4f by 0.22 eV.", "substrate": {"about": "Its own lines are of a hole on one atom near the clean slab's middle, which is only 5 Å under its outermost atoms, moved by their initial-state shifts to the mean of that element's atoms there.", "binding_energy_eV": {"Si 2p3/2": {"r²SCAN": 108.69, "HSE06": 108.74, "PBEsol": 108.44}, "O 1s": {"r²SCAN": 538.0, "HSE06": 537.98, "PBEsol": 537.98}}, "electronic_permittivity_in_the_slab's_middle_in_r²SCAN": 2.4, "change_of_the_vacuum_level_from_the_clean_face's_in_r²SCAN_eV": -0.34}, "lines": [{"line": "In 3d5/2", "atom": "In1", "which_is": "In in C2H6In, bonded to 2 C, and to 2 O of the surface", "atoms_like_it_with_itself": 1, "bond_lengths_ang": {"C": [2.14, 2.14], "surface O": [2.12, 2.37]}, "height_over_the_clean_face's_outermost_heavy_atom_ang": 1.4, "binding_energy_eV": {"r²SCAN": 450.52, "HSE06": 450.54, "PBEsol": 450.46}, "shifts": [{"from": "free InMe3's In bonded to 3 C", "eV": {"r²SCAN": 0.03, "HSE06": 0.05, "PBEsol": -0.04}, "initial-state_part_in_r²SCAN_eV": 0.71, "final-state_part_in_r²SCAN_eV": -0.68}], "in_r²SCAN": {"bader_charge_without_and_with_the_hole_e": [1.41, 1.83], "species'_gain_of_bader_electrons_with_the_hole": 0.18, "correction_for_the_hole's_images_already_included_eV": 2.54}}, {"line": "C 1s", "atom": "C2", "which_is": "C in C2H6In, bonded to 3 H and In", "atoms_like_it_with_itself": 2, "bond_lengths_ang": {"H": [1.09, 1.09, 1.09], "In": [2.14]}, "height_over_the_clean_face's_outermost_heavy_atom_ang": 2.0, "binding_energy_eV": {"r²SCAN": 289.41, "HSE06": 289.45, "PBEsol": 289.49}, "shifts": [{"from": "free InMe3's C bonded to 3 H and In", "eV": {"r²SCAN": 0.06, "HSE06": 0.06, "PBEsol": 0.02}, "initial-state_part_in_r²SCAN_eV": 0.76, "final-state_part_in_r²SCAN_eV": -0.7}], "in_r²SCAN": {"bader_charge_without_and_with_the_hole_e": [-0.37, -1.19], "species'_gain_of_bader_electrons_with_the_hole": 0.11, "correction_for_the_hole's_images_already_included_eV": 2.6}}, {"line": "O 1s", "atom": "O3", "which_is": "surface O bonded to H and Si, and to In of the species", "atoms_like_it_with_itself": 1, "bond_lengths_ang": {"H": [0.99], "Si": [1.64], "species In": [2.37]}, "hydrogen_bonds": ["donated to O, 1.68 Å from the H"], "height_over_the_clean_face's_outermost_heavy_atom_ang": -0.2, "binding_energy_eV": {"r²SCAN": 538.64, "HSE06": 538.63, "PBEsol": 538.55}, "shifts": [{"from": "the substrate's own line", "eV": {"r²SCAN": 0.63, "HSE06": 0.65, "PBEsol": 0.57}, "initial-state_part_in_r²SCAN_eV": 0.58, "final-state_part_in_r²SCAN_eV": 0.05}], "in_r²SCAN": {"bader_charge_without_and_with_the_hole_e": [-1.51, -0.89], "correction_for_the_hole's_images_already_included_eV": 2.37}}, {"line": "O 1s", "atom": "O4", "which_is": "surface O bonded to Si, and to In of the species", "atoms_like_it_with_itself": 1, "bond_lengths_ang": {"Si": [1.6], "species In": [2.12]}, "hydrogen_bonds": ["accepted from O, 1.60 Å from the H"], "height_over_the_clean_face's_outermost_heavy_atom_ang": 0.0, "binding_energy_eV": {"r²SCAN": 536.29, "HSE06": 536.25, "PBEsol": 536.38}, "shifts": [{"from": "the substrate's own line", "eV": {"r²SCAN": -1.71, "HSE06": -1.73, "PBEsol": -1.6}, "initial-state_part_in_r²SCAN_eV": -1.21, "final-state_part_in_r²SCAN_eV": -0.5}], "in_r²SCAN": {"bader_charge_without_and_with_the_hole_e": [-1.5, -0.86], "correction_for_the_hole's_images_already_included_eV": 2.39}}], "agreement_of_the_functionals": {"shifts_whose_sign_they_agree_on": 2, "shifts_whose_sign_they_disagree_on": 0, "other_shifts_within_0.1_eV_of_zero_in_one_or_more": 2, "their_mean_span": "0.09 eV, or 14% of the shifts' mean size"}, "clean_face's_top_atoms'_binding_energies_in_r²SCAN_eV": ["O bonded to H and Si, 0.3 Å deep: 538.32", "O bonded to 2 Si, 1.5 Å deep: 538.17", "O bonded to 2 Si, 2.3 Å deep: 538.12"], "structure": {"about": "In Å, with z along the outward normal. The atoms with lines are numbered, and the rest of the species and the slab's nearest atoms follow.", "cell_ang": [[12.878, 0.0, 0.0], [-6.439, 11.153, 0.0], [0.0, 0.0, 22.0]], "atoms": ["In1 0.00 0.00 0.00", "C2 -0.53 1.98 0.61", "O3 -1.72 -0.30 -1.60", "O4 1.56 0.38 -1.38", "H -0.68 2.59 -0.27", "H 0.28 2.41 1.19", "H -1.44 1.99 1.21", "C 0.23 -2.04 0.58", "H -0.67 -2.44 1.04", "H 0.46 -2.64 -0.31", "H 1.06 -2.14 1.28", "H -2.08 -1.22 -1.60", "Si 2.37 -0.57 -2.37", "H 1.87 1.94 -1.55", "Si -2.34 0.98 -2.43", "H 2.68 -2.72 -1.50", "H 1.38 -4.72 -1.41", "H -0.42 4.85 -1.41", "O -1.05 1.81 -2.89", "O 2.19 2.89 -1.67", "O 3.66 0.22 -2.96", "O 1.43 -0.98 -3.65", "O -2.32 -2.88 -1.49", "O -0.10 -2.92 -2.90", "O -3.27 1.90 -1.46", "O 3.10 -1.85 -1.67", "H -2.88 3.64 -1.52", "O -3.20 0.58 -3.74", "O 2.33 -4.52 -1.41", "O 0.53 5.04 -1.40", "O -2.45 4.49 -1.71", "O -0.67 -5.05 -1.67", "Si -1.36 -3.82 -2.44", "H -3.27 -3.11 -1.49", "H -4.23 1.70 -1.47"]}, "run_times": ["the ground state of a slab in VASP, in PBEsol and then r²SCAN and then HSE06, with its answer to a field (155 atoms): 2,014 s on 16 vCPUs (AMD EPYC).", "a core hole of a slab in VASP, in PBEsol and then r²SCAN and then HSE06, 4 runs (155 atoms): 951 to 1,790 s each on 16 vCPUs (AMD EPYC, Intel Xeon)."]}